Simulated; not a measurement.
{"formula": "Mg2SiO4", "space_group": "Pnma", "property": "core-level binding energy in X-ray photoemission", "of": {"line": "Mg 2p3/2"}, "method": {"name": "HSE06 without the valence electrons' spin–orbit coupling, with a core electron taken out of one atom in a supercell of 112 atoms, and the valence electrons relaxed (ΔSCF)", "program": "our DFT code", "known_error": "In our tests without moments, this calculation in HSE06 missed 25 measured lines of B to Ti by 0.45 eV on average, mostly on the low side."}, "notes": ["The hole leaves the supercell charged. Our DFT code adds 0.73 eV for its periodic images, with the electrons' permittivity of 2.7 to 2.8 that it gives in r²SCAN.", "Counted from the valence band's top, an energy tells as much of that top as of the atom's charge, and a spectrum that is counted from the Fermi level would lie higher.", "The sites of Mg are numbered as the structure lists them, and a value without a site is the mean over its atoms.", "The energies are the calculation's own, with no measured line to set their scale. In the supercell, our DFT code's search for a lower state of the electrons was off. Satellites, vibrations and surfaces are left out.", "The remaining notes are on the crystal's structure and ground state.", "The gap in r²SCAN is typically 20 to 30% too narrow, by our tests."], "caution": "The crystal's structure or ground state is in some doubt; see the notes after the results.", "structure": {"cell": {"a": 10.184, "b": 5.974, "c": 4.752}, "sites": [["Mg", "4a", 0, 0, 0], ["Mg", "4c", 0.2232, 0.25, 0.4913], ["Si", "4c", 0.4062, 0.25, 0.9259], ["O", "4c", 0.0535, 0.25, 0.7221], ["O", "4c", 0.4085, 0.25, 0.2659], ["O", "8d", 0.163, 0.5326, 0.2764]], "relaxed_in": "r²SCAN", "starting_structure": "a measured one from the Crystallography Open Database"}, "values": {"binding_energy_from_the_valence_band_top_eV": 46.99, "binding_energy_from_the_valence_band_top_by_site_eV": {"Mg1": 47.01, "Mg2": 46.98}, "counted_from": "the valence band's top"}, "ground_state": {"method": "r²SCAN", "program": "our DFT code", "energy_above_hull_meV_per_atom": 0, "magnetic_order": "none"}, "notes_on_the_results": {"notes": ["The same calculation in plain r²SCAN gives a mean of 49.14 eV. Part of that difference is the core's own, and alike in all of the element's crystals.", "The remaining notes are on the crystal's structure and ground state.", "Only estimates put some other structures of this formula higher, so one may still be lower. They rest partly on a stored DFT result in ABINIT's r²SCAN, shifted by a fit to the scale of our DFT code's r²SCAN, and partly on structures that a learned potential relaxed, and DFT didn't."]}, "run_times": {"this_property": ["Our DFT code, HSE06 single point (28 atoms, 16 k-points): 21 s on 16 vCPUs (AMD EPYC).", "Our DFT code, r²SCAN DFPT permittivity and Born charges with their ground state (28 atoms, 36 k-points, further k-points of its own for the field's response): 21 s on 16 vCPUs (AMD EPYC).", "pydefect, image-charge correction: 2 s on 4 vCPUs (Intel Xeon).", "Our DFT code, HSE06 ΔSCF core-level binding energy from a ground state and a spin-polarised core-hole run, 2 runs (112 atoms, 4 k-points): 15 to 18 min each on 32 vCPUs (AMD EPYC).", "Our DFT code, r²SCAN single point (28 atoms, 16 k-points): 9 s on 4 vCPUs (AMD EPYC).", "Our DFT code, r²SCAN ΔSCF core-level binding energy from a ground state and a spin-polarised core-hole run, 2 runs (112 atoms, 4 k-points): 63 s to 1.7 min each on 16 vCPUs (AMD EPYC).", "Together these used 19 vCPU-hours."]}}